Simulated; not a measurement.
{"formula": "La2MgCu3", "space_group": "P-3m1", "property": "relaxed structure and formation energy", "method": {"name": "r²SCAN", "program": "dft", "known_error": "On alloys and other crystals with few anions or none in our tests, it missed measured formation enthalpies by 0.05 eV per atom and volumes by 1.5% on average. Its competing phases and elements may have used any of our builds. Put on one zero, their energies agreed within 0.13 meV per atom in nine of ten, but about one magnetic run in fifty ended in another state."}, "notes": ["The hull is built from a list of measured and predicted phases of these elements, in the same method. Most of those were relaxed by a learned potential and then loosely by DFT, which in a few left the potential's cell as it was.", "In our tests the cohesive energies of 22 transition metals missed by 0.4 eV per atom on average, and a compound carries its elements' errors in proportion.", "The states at the Fermi level are averaged over about 0.1 eV.", "A label such as La1 counts that element's sites, in the structure's order.", "The formation energy is relative to double hcp La, hcp Mg and fcc Cu.", "Our list of phases has no other structure of this formula, so none was compared."], "caution": "Some of these results are doubtful; see the notes after them.", "structure": {"cell": {"a": 4.958, "c": 12.211}, "sites": [["La", "1a", 0, 0, 0], ["La", "1b", 0, 0, 0.5], ["La", "2d", "1/3", "2/3", 0.1835], ["Mg", "2d", "1/3", "2/3", 0.6577], ["Cu", "2c", 0, 0, 0.2501], ["Cu", "2d", "1/3", "2/3", 0.4314], ["Cu", "2d", "1/3", "2/3", 0.8827]], "relaxed_in": "r²SCAN", "before_relaxation": {"source": "a guess, made by putting other elements into a known structure and scaling its cell", "space_group": "P-3m1", "cell": {"a": 4.972, "c": 12.18}, "sites": [["La", "1a", 0, 0, 0], ["La", "1b", 0, 0, 0.5], ["La", "2d", "1/3", "2/3", 0.1738], ["Mg", "2d", "1/3", "2/3", 0.6661], ["Cu", "2c", 0, 0, 0.2505], ["Cu", "2d", "1/3", "2/3", 0.4205], ["Cu", "2d", "1/3", "2/3", 0.9215]]}}, "values": {"formation_energy_eV_per_atom": -0.101, "energy_above_hull_meV_per_atom": 83, "cohesive_energy_eV_per_atom": 3.64, "band_gap_eV": 0.0, "states_at_fermi_level_per_eV_per_atom": 0.68, "unenhanced_sommerfeld_coefficient_mJ_per_K2_per_mol_of_atoms": 1.61, "density_g_per_cm3": 6.29, "volume_Å3_per_atom": 21.67, "magnetic_order": "none", "dimensions_of_bonding": 3, "is_polar": false, "nearest_neighbours_Å": {"Mg–Cu": 2.75, "La–Cu": 2.97}, "neighbours": {"La1": "8 Cu (2 at 3.05 and 6 at 3.20 Å) and 6 La at 3.63 Å", "La2": "8 Cu (6 at 2.98 and 2 at 3.05 Å) and 6 Mg at 3.45 Å", "La3": "8 Cu (7 at 2.97 to 3.03 and 1 at 3.67 Å), 3 Mg at 3.46 Å and 3 La at 3.63 Å", "Mg": "8 Cu at 2.75 to 3.08 Å and 6 La (3 at 3.45 and 3 at 3.46 Å)", "Cu1": "5 La (3 at 2.98 and 2 at 3.05 Å), 3 Mg at 3.08 Å and 3 Cu at 3.29 Å", "Cu2": "4 Mg (1 at 2.76 and 3 at 3.06 Å), 4 La (3 at 2.98 and 1 at 3.03 Å) and 3 Cu at 3.32 Å", "Cu3": "1 Mg at 2.75 Å, 7 La (3 at 2.97, 3 at 3.20 and 1 at 3.67 Å) and 3 Cu at 3.29 Å"}, "lowest_mixture_of_other_formulas": [{"formula": "LaCu2", "space_group": "P6/mmm", "share_of_atoms": 0.5, "formation_energy_eV_per_atom": -0.195, "structure_is_from": "the Materials Project"}, {"formula": "La2MgCu2", "space_group": "P4/mbm", "share_of_atoms": 0.278, "formation_energy_eV_per_atom": -0.175, "structure_is_from": "the Materials Project"}, {"formula": "LaMg2Cu", "space_group": "Cmcm", "share_of_atoms": 0.222, "formation_energy_eV_per_atom": -0.171, "structure_is_from": "OQMD"}], "energy_above_that_mixture_meV_per_atom": 83}, "notes_on_the_results": {"notes": ["DFT reaches this structure both by itself and after a learned potential has taken the relaxation's first steps. No distortion of lower symmetry was looked for, except any that an order of spins or orbitals brings, so the crystal may be unstable against one.", "In a separate calculation of its elastic constants at 0 K, a strain lowered the structure's energy, so it came out mechanically unstable. These values are for it undistorted.", "The crystal's relaxation moved far from the starting structure.", "No lower state came from starting with parallel or opposed spins."]}, "run_times": {"relaxation_and_ground_state": ["The learned potential PET-MAD, first guess at the structure, which DFT may not use (12 atoms): 14 s on 4 vCPUs (Intel Xeon).", "r²SCAN single point, 10 runs (12 atoms): from 10 s (144 k-points, light settings) to 26 s (400 k-points) on 4 vCPUs (AMD EPYC), summing to 2.8 min.", "r²SCAN single point, 2 runs (24 atoms, 72 k-points, spin-polarised, light settings): 19 to 28 s each on 16 vCPUs (AMD EPYC).", "r²SCAN relaxation (12 atoms, 144 k-points, 6 steps): 11 s on 16 vCPUs (AMD EPYC).", "r²SCAN relaxation (12 atoms, 72 k-points, 6 steps): 20 s on 4 vCPUs (AMD EPYC).", "r²SCAN single point with band energies (12 atoms, 243 k-points, bands at 110 k-points): 17 s on 16 vCPUs (AMD EPYC).", "Together these used 33 vCPU-minutes."]}}